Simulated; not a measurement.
{"formula": "Mg2In9Ga", "space_group": "P4/mmm", "property": "optical response and colour of a metal", "method": {"name": "r²SCAN", "program": "dft", "known_error": "In our tests on 21 metals, its reflectance near 633 nm missed the measured one by 4 percentage points in the median, but by 19 to 28 in copper, TiN and AuAl₂, and in an earlier test by 38 in VN."}, "notes": ["The spectrum is that of independent particles, without local fields or spin–orbit coupling. The free electrons' damping isn't calculated, but taken as 0.1 eV. The transitions between bands are smeared by 0.1 eV, and their lifetimes, which would smooth peaks and dips, are left out.", "A reflectance is a flat surface's at normal incidence, and the colour is that of its mirror reflection in daylight. They and ε are means over polarisations. The film is free-standing and has that mean ε, and the sunlight is AM1.5G. The sphere is far smaller than the wavelength, and a value for a range is a mean over photon energy.", "The lowest plasmon is taken as the first energy at which ε₁ rises through zero with an ε₂ under 2, or under 5 if that zero is sharp. The strongest peak of energy loss can lie far higher. Over 8 eV ε₁ often grazes zero, so the plasmon can be many eV wide, and another zero could have counted. Its energy hasn't been tested against measurement."], "values": {"unscreened_plasma_energy_of_free_electrons_eV": 7.79, "least_unscreened_plasma_energy_over_polarisations_eV": 7.47, "polarisation_of_plasmon_and_onset": "none, as they are those of the mean ε", "lowest_plasmon_eV": 11.4, "interband_onset_eV": null, "reflectance_percent": {"450 nm": 91, "550 nm": 91, "633 nm": 91, "650 nm": 91}, "permittivity_at_633_nm": {"ε1": -43, "ε2": 14}, "interband_ε2": {"0.5 eV": 221, "0.75 eV": 143, "1 eV": 102, "1.25 eV": 57, "1.5 eV": 32, "2 eV": 13, "3 eV": 4.1, "5 eV": 0.93}, "plasmonic_quality_−ε1/ε2_at_633_nm": 3.0, "colour_CIELAB": {"L*": 96, "a*": 0, "b*": 0, "C*": 0}, "sunlight_absorbed_by_an_opaque_piece_percent": 9, "daylight_through_a_10_nm_film_percent": 14, "width_of_hyperbolic_range_eV": 0.0, "absorption_of_a_small_sphere_in_water_um2_per_um3": {"400 to 700 nm": 3.3, "700 to 1350 nm": 0.79}, "mean_interband_ε2_from_800_to_2500_nm": 103}, "structure": {"cell": {"a": 4.55, "c": 14.085}, "sites": [["Mg", "2g", 0, 0, 0.3338], ["In", "1c", 0.5, 0.5, 0], ["In", "2e", 0, 0.5, 0.5], ["In", "2h", 0.5, 0.5, 0.3341], ["In", "4i", 0, 0.5, 0.1669], ["Ga", "1a", 0, 0, 0]], "relaxed_in": "r²SCAN", "starting_structure": "a calculated one from the Alexandria database"}, "ground_state": {"method": "r²SCAN", "program": "dft", "energy_above_hull_meV_per_atom": 48, "magnetic_order": "none"}, "notes_on_the_results": {"notes": ["The free electrons' plasma energy is 7.79 eV (7.9 across c and 7.5 along c). With the transitions between bands, the lowest plasmon lies at 11.40 eV, where the mean ε₁ rises through zero and ε₂, with the free electrons' part, is 0.07.", "The mean ε₂ of the transitions between bands is already over 1 at 0.3 eV, the lowest energy that is looked at, so no onset is given. A clear window, in which it stays under 1 just above the plasmon, is looked for only where the plasmon lies under 5 eV.", "At 633 nm, depending on the polarisation, it reflects 90% across c and 93% along c, a contrast of 3 points.", "The absorption of a small sphere of it in water has no strong, clear peak between 0.5 and 5 eV, but rises to 68 μm² per μm³ by 5 eV. The sphere's plasmon needs ε₁ near −3.5 and a small ε₂."]}, "run_times": {"this_property": ["r²SCAN single point with independent-particle optics (12 atoms, 196 k-points, 98-point k-mesh for the optics, 160 bands, k·p interpolation between the k-points): 2.5 min on 4 vCPUs (AMD EPYC)."]}}